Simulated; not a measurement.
{"formula": "ZnTiO3", "space_group": "R-3", "property": "point defect", "of": {"defect": "interstitial H"}, "method": {"name": "HSE06 supercell at one k-point, with the atoms relaxed from where r²SCAN left them after a search in PBEsol, and corrected for its size, with r²SCAN's changes of energy in a larger supercell of 190 atoms", "program": "VASP 6.6.1, with our DFT code for the band gap and the permittivities, and pydefect 0.10.1 for the correction", "known_error": "Hydrogen's levels were 0.09 eV from measured ones on average in eight semiconductors, though in wide gaps it came out deep where a shallow state is also seen; those tests had no larger supercell and no relaxation in the hybrid."}, "notes": ["Charges from +1 to −1 were calculated, in a supercell of 80 atoms whose images lie 10.1 Å apart. There, at one mean-value k-point, away from Γ, VASP relaxed 15 defect structures with PBEsol, and then, with r²SCAN, the best at each charge that the defect held. A relaxation stops, often at its first step in the second functional, once it is predicted to gain under 4 meV more in the first or 8 meV in the second, and that gain is counted. One that runs out of steps may have up to 50 meV left. The size correction (after Kumagai and Oba) uses a static permittivity of 20 to 26 by axis.", "Only its likeliest places were calculated, so a lower one may have been missed. Only the nearest neighbours are listed, so longer bonds may be left out.", "The remaining notes are on the crystal's structure and ground state.", "In a wide-gap oxide of Ti, V, Nb, Ta, Mo or W, the gap in r²SCAN is typically 0 to 15% below the measured edge of absorption, by our tests."], "caution": "Some of these results are doubtful; see the notes after them.", "structure": {"cell": {"a": 5.071, "c": 13.874}, "sites": [["Zn", "6c", 0, 0, 0.1395], ["Ti", "6c", 0, 0, 0.3542], ["O", "18f", 0.0163, 0.3702, 0.9209]], "relaxed_in": "r²SCAN", "starting_structure": "a calculated one from the Materials Project"}, "values": {"host_band_gap_eV": 4.88, "stable_charges": [1, 0, -1], "transition_levels": [{"charges": "+1/0", "above_valence_band_eV": 3.99, "below_conduction_band_eV": 0.89}, {"charges": "0/-1", "above_valence_band_eV": 4.19, "below_conduction_band_eV": 0.69}], "capture_of_a_carrier": {"charge_before": 0, "captures": "hole", "zero_phonon_line_eV": 3.99, "relaxation_energy_eV": 1.06, "mean_phonon_energy_meV": 73, "huang_rhys_factor": 14.6, "classical_barrier_to_nonradiative_capture_eV": 2.01, "emission_peak_if_radiative_eV": 2.93, "emission_width_at_300_K_eV": 0.7}}, "ground_state": {"method": "r²SCAN", "program": "our DFT code", "energy_above_hull_meV_per_atom": 9, "magnetic_order": "none"}, "notes_on_the_results": {"notes": ["VASP then relaxed the perfect cell and four of the defect's structures in HSE06, on the same lattice. The perfect cell's atoms moved by up to 0.02 Å, which gained 0.14 eV, and the defect's structures were given the same moves beforehand. The valence-band top is the perfect cell's highest level, moved by r²SCAN's step from its k-point to the true top. The gap of 4.88 eV is HSE06's by our DFT code on r²SCAN's structure, plus the 0.11 eV by which relaxing widened it at the cell's k-point.", "With r²SCAN, VASP also relaxed the states that are stable or nearly so in a larger supercell, of 190 atoms whose images lie 13.6 Å apart, and corrected them likewise. That changed their energies by +0.02 eV at +1, +0.04 eV at 0 and +0.02 eV at −1. HSE06 wasn't run in that cell, and its energies at those charges are given the same changes.", "As the Fermi level rises through the gap, the defect's charge goes from +1 to 0, then −1. (+1/0) lies 3.99 eV above the valence-band top and 0.89 eV below the conduction-band bottom. (0/−1) lies 4.19 eV above the valence-band top and 0.69 eV below the conduction-band bottom.", "Counting from the valence-band top, the study from r²SCAN's energies, in HSE06's gap of 4.77 eV on r²SCAN's structure, has (+1/−1) at 3.90 eV.", "At a charge of +1, it has 1 O at 0.99 Å. At a charge of 0, with one unpaired electron and 91% of the atoms' spin on two Ti, it has 1 O at 0.98 Å. At a charge of −1, it has 2 Ti at 1.80 Å and 6 O at 2.19 Å.", "The defect's own relaxation in HSE06 gained 0.01 eV at +1, 0.01 eV at 0 and 0.01 eV at −1.", "From H₂ gas at 1000 K and 1 bar, whatever else that would form, H⁺ costs −2.12 eV with the Fermi level at the valence-band top.", "At a charge of 0 the defect can capture a hole from the valence-band top, which frees 3.99 eV. The atoms then move, by 1.8 amu^½ Å in mass-weighted distance, and give 1.06 eV to phonons, so the emission peaks at 2.93 eV. Of that relaxation, 0.30 eV is the correction for the cell's size, mostly for the ions' polarisation beyond it. The motion and its forces are only those within the cell. By the forces that set off that motion, the phonons' mean energy is 73 meV, and so the Huang–Rhys factor is 15. That makes the band 0.66 eV wide at half its height in the cold, and 0.70 eV at 300 K. The two states' parabolas cross 2.0 eV up, which is the classical barrier to capture without light. Any error in HSE06's gap passes into these energies. Stiff modes rule the phonons' mean energy, so the Huang–Rhys factor is a lower bound. In our one test, HSE06 put the emission of C in GaN 0.6 eV too low.", "The charge 0 is stable by only 0.10 eV, which is within this method's error, so it may not be stable at all. In such a compound of Ti, HSE06's gap may be too wide as well as too narrow, and the levels' depths err with it.", "The remaining notes are on the crystal's structure and ground state.", "Only estimates put some other structures of this formula higher, so one may still be lower. They rest partly on a stored DFT result in our DFT code's r²SCAN, and partly on structures that a learned potential relaxed, and DFT didn't."]}, "run_times": {"this_property": ["Our DFT code, r²SCAN single point (10 atoms, 98 k-points): 4 s on 4 vCPUs (AMD EPYC 9R14).", "Our DFT code, HSE06 single point with band energies (10 atoms, 4×4×4 k-mesh, bands at 4 k-points): 33 s on 16 vCPUs (AMD EPYC).", "Our DFT code, r²SCAN single point with band energies (10 atoms, 6×6×6 k-mesh, bands at 4 k-points): 7 s on 4 vCPUs (AMD EPYC).", "Our DFT code, r²SCAN DFPT Γ-point phonons, permittivity and Born charges with their ground state (10 atoms, 98 k-points, further k-points of its own for the field's response): 13 s on 16 vCPUs (AMD EPYC).", "pydefect, finite-size charge corrections, 29 runs: 2 to 4 s each on 4 vCPUs, summing to 77 s.", "Its runs, timed or not, include those on the perfect crystal, and the semilocal search for the defect's structures."]}}